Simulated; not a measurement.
{"case": "Ga in place of Ge at the interface of NiGe(101) on Ge(111)", "method": "The results below are calculated by density functional theory, and not measured. Each follows the name of its functional. The learned potential PET-MAD relaxed 274 starting structures. From its lowest and displacements of the best, r²SCAN in our DFT code (PAW, 500 eV, Gaussian smearing of 0.1 eV) relaxed 27 to 0.02 eV/Å on a shifted 3×3 k-mesh, and gave the listed sites' values on 6×5. The slab has a dipole correction. Its two ends are held, at the distance that PET-MAD's relaxation or else the clean cell gave, unless r²SCAN's stress across it was over 0.3 GPa and so reset that. HSE06, also in our DFT code, ran on the whole cell at r²SCAN's structures. Its value is its difference from r²SCAN on 2×2, added to r²SCAN's. Taking that on 2×2 with another shift instead moves the energies and shifts that are given by up to 0.04 eV. Band edges are the bulk crystal's in the same functional, placed in the cell by the potential at its atoms. For the lower density, only each region's lowest site, and any undistorted rival of a distorted one, were relaxed again by r²SCAN in a wider cell, with spin where they had it and values on 3×3. The meshes leave a change of under about 0.03 eV between the densities unresolved. A site has spin only where a moment is given. Nothing has spin–orbit coupling.", "check_against_measurements": "This method failed its check against measurements: r²SCAN missed 14 segregation and partition energies at silicides and germanides by 0.46 eV (root mean square), against 0.28 eV for guessing zero, though nearly all of those rest on one study each and about half weren't at equilibrium. Its shifts at the lowest site missed 22 measured changes in the effective barrier, mostly at unknown densities of dopant, by 0.26 eV, against 0.29 eV for guessing no change, and had the right sign for only 11 of the 15 that were 0.1 eV or more. No measurement tested the segregation energy from the semiconductor's interior, which site is lowest, the barriers themselves, or any value in HSE06 or at the lower density.", "numerical_checks": "In 24 cases at contacts, r²SCAN single points in VASP came within 0.08 eV of our DFT code's for one segregation energy each and any shift, and a finer k-mesh moved those by up to 0.04 eV. A longer search found no lower site for that energy but for a form of Se in Si that only a dense sheet can take. A slab thinner by a fifth moved four dopants' energies at one contact by up to 0.07 eV from the semiconductor's interior and 0.13 eV from the metal's.", "limits": "This is one ordered interface at 0 K, with one dopant atom in each cell. It has no steps, dislocations, vacancies, clusters or second phases, which can dominate a real sample, and nothing tests whether so much of the dopant would dissolve.", "interface": "Calculated figures here are r²SCAN's, unless another method is named. NiGe (MnP type, space group Pnma, with a = 5.31, b = 3.45 and c = 5.80 Å before straining) is laid with its (101) face on Ge(111), and its [1 0 −1] direction along the semiconductor's [1 0 −1]. The semiconductor has r²SCAN's own lattice, and the contact is strained to fit it, by +2.0% along that direction and +0.7% across it. That leaves it under a mean tension of 2.8 GPa, which a relaxed film lacks. That stress lowers a dopant's energy inside the contact by about 0.09 eV for each 5 Å³ that it adds, and does the opposite for one that shrinks the crystal. This orientation was picked because it fits a small cell, and needn't be the one in which a real film grows. The Ge ends in a plane of 4 Ge. The next plane has 4 Ge, and the one over it 4 Ni and 2 Ge. At the interface, 3 Ge lie off the contact's own sites, and are counted with it. The bonds from the semiconductor to the contact, up to 1.2 times the sum of the covalent radii, are 4 Ge–Ge of 2.43 to 2.53 Å. The slab has 30 Å of the semiconductor under 16 Å of the contact. The contact's far face is held on the strained crystal's sites, and is bare. Hydrogen closes every bond of the semiconductor's far face. The learned potential PET-MAD searched over where each crystal ends and how the two lie, with single atoms of Ni and Ge added or removed, and r²SCAN relaxed 10 of its lowest structures. The lowest of those was taken. Short anneals with that potential then found no lower arrangement of the same atoms, and in r²SCAN another is only 0.17 eV higher. The search may have missed a lower structure, and kept only abrupt ones, so any mixing or further reaction of the two crystals is left out. The structure wasn't compared with a measured one.", "definitions": "The segregation energy is that of the cell with Ga on the lowest site found at the interface, less that with it on the lowest found in one side's interior, both in place of Ge. It is negative where the dopant prefers the interface, which reaches from about 4.8 Å under the boundary to 3.7 Å over it. The boundary is the height at which Ge, below, meets NiGe. The energies in sites count from that lowest site at the interface. Every cell is neutral and has one dopant, so in an interior too the dopants form a sheet. Its carriers can pass to the other side, 1 to 2 nm away, so that reference isn't a bulk crystal's at a set Fermi level. The shift is the doped cell's barrier for electrons less the clean cell's, from the electrostatic potential at the deep atoms of each side, so that it includes any band bending in the first 1 to 2 nm. The barrier for holes changes by as much the other way. A barrier lies between the Fermi level and a band edge of bulk Ge, and is negative where the Fermi level is in that band. Ga was also tried in place of Ni or as an interstitial, with DFT only where the potential put that near the lowest. Sites that replace different atoms are compared at the chemical potentials that the crystals Ge and NiGe set.", "warnings": ["HSE06 had a coarse k-mesh here, on which other contacts' shifts were up to about 0.1 eV off.", "Some of these results are doubtful; see the notes after them."], "dopant_density_in_1e14_per_cm2": 1.79, "segregation_energy_eV": {"from the interior of Ge": {"r2SCAN": -0.67, "HSE06": -0.86}, "from the interior of NiGe": {"r2SCAN": -0.3, "HSE06": -0.3}}, "electron_barrier_shift_eV": {"r2SCAN": 0.1, "HSE06": 0.13}, "lowest_site_at_the_interface": {"relaxed_in": "r2SCAN", "place": "the first atomic layer of NiGe", "sort": "in place of Ge", "height_over_the_boundary_A": 1.2, "neighbours": "3 Ge at 2.46 to 2.55 Å and 3 Ni at 2.55 to 2.97 Å", "replaces_atom": 85}, "partition_energy_eV": {"inside NiGe less inside Ge": {"r2SCAN": -0.37, "HSE06": -0.55}}, "barriers_eV": {"r2SCAN": {"clean": {"for electrons": 0.25, "for holes": 0.11}, "doped": {"for electrons": 0.35, "for holes": 0.01}}, "HSE06": {"clean": {"for electrons": 0.46, "for holes": 0.29}, "doped": {"for electrons": 0.59, "for holes": 0.16}}}, "at_a_lower_density_in_r2SCAN": {"dopant_density_in_1e14_per_cm2": 0.9, "segregation_energy_eV": {"from the interior of Ge": -0.6, "from the interior of NiGe": -0.3}, "electron_barrier_shift_eV": 0.05, "neighbours_at_the_interface": "3 Ge at 2.46 to 2.55 Å and 2 Ni at 2.55 Å"}, "sites": [{"relaxed_in": "r2SCAN", "place": "the interior of Ge", "sort": "in place of Ge", "height_over_the_boundary_A": -15.1, "neighbours": "4 Ge at 2.43 to 2.44 Å", "replaces_atom": 33, "counts_as_the_interface": false, "energy_eV": {"r2SCAN": 0.67, "HSE06": 0.86}, "raises_the_upper_ends_levels_against_the_lowers_by_eV": {"r2SCAN": -0.26}}, {"relaxed_in": "r2SCAN", "place": "the sixth atomic layer of Ge", "sort": "in place of Ge", "height_over_the_boundary_A": -8.6, "neighbours": "4 Ge at 2.43 to 2.44 Å", "replaces_atom": 61, "counts_as_the_interface": false, "energy_eV": {"r2SCAN": 0.62}, "raises_the_upper_ends_levels_against_the_lowers_by_eV": {"r2SCAN": -0.19}}, {"relaxed_in": "r2SCAN", "place": "the third atomic layer of Ge", "sort": "in place of Ge", "height_over_the_boundary_A": -4.4, "neighbours": "4 Ge at 2.43 to 2.46 Å", "replaces_atom": 76, "counts_as_the_interface": true, "energy_eV": {"r2SCAN": 0.53, "HSE06": 0.66}, "electron_barrier_shift_eV": {"r2SCAN": 0.19, "HSE06": 0.38}}, {"relaxed_in": "r2SCAN", "place": "the first atomic layer of Ge", "sort": "in place of Ge", "height_over_the_boundary_A": -1.2, "neighbours": "4 Ge at 2.42 to 2.49 Å", "replaces_atom": 78, "counts_as_the_interface": true, "energy_eV": {"r2SCAN": 0.35}, "electron_barrier_shift_eV": {"r2SCAN": 0.15}}, {"relaxed_in": "r2SCAN", "place": "the first atomic layer of NiGe", "sort": "in place of Ge", "height_over_the_boundary_A": 1.2, "neighbours": "3 Ge at 2.46 to 2.55 Å and 3 Ni at 2.55 to 2.97 Å", "replaces_atom": 85, "counts_as_the_interface": true, "energy_eV": {"r2SCAN": 0.0, "HSE06": 0.0}, "electron_barrier_shift_eV": {"r2SCAN": 0.1, "HSE06": 0.13}}, {"relaxed_in": "r2SCAN", "place": "the first atomic layer of NiGe", "sort": "in place of Ge", "height_over_the_boundary_A": 1.4, "neighbours": "3 Ge at 2.49 to 2.68 Å and 3 Ni at 2.57 to 2.76 Å", "replaces_atom": 79, "counts_as_the_interface": true, "energy_eV": {"r2SCAN": 0.1, "HSE06": 0.1}, "electron_barrier_shift_eV": {"r2SCAN": 0.08, "HSE06": 0.12}}, {"relaxed_in": "r2SCAN", "place": "the second atomic layer of NiGe", "sort": "in place of Ge", "height_over_the_boundary_A": 2.8, "neighbours": "4 Ni at 2.35 to 2.60 Å and 1 Ge at 2.48 Å", "replaces_atom": 94, "counts_as_the_interface": true, "energy_eV": {"r2SCAN": 0.15}, "electron_barrier_shift_eV": {"r2SCAN": 0.02}}, {"relaxed_in": "r2SCAN", "place": "the third atomic layer of NiGe", "sort": "in place of Ge", "height_over_the_boundary_A": 3.3, "neighbours": "5 Ni at 2.44 to 2.64 Å and 2 Ge at 2.65 to 2.88 Å", "replaces_atom": 93, "counts_as_the_interface": true, "energy_eV": {"r2SCAN": 0.12}, "electron_barrier_shift_eV": {"r2SCAN": 0.03}}, {"relaxed_in": "r2SCAN", "place": "the interior of NiGe", "sort": "in place of Ge", "height_over_the_boundary_A": 7.3, "neighbours": "6 Ni at 2.38 to 2.58 Å", "replaces_atom": 110, "counts_as_the_interface": false, "energy_eV": {"r2SCAN": 0.31}}, {"relaxed_in": "r2SCAN", "place": "the interior of NiGe", "sort": "in place of Ge", "height_over_the_boundary_A": 8.1, "neighbours": "6 Ni at 2.37 to 2.59 Å", "replaces_atom": 136, "counts_as_the_interface": false, "energy_eV": {"r2SCAN": 0.3, "HSE06": 0.3}}], "change_in_an_electrons_potential_energy": {"about": "In r²SCAN, with the dopant on that lowest site: the median over the other atoms in slices of 4 Å, against the deep atoms of Ge.", "height_over_the_boundary_A": [-30, -26, -21, -18, -15, -10, -6, -2, 2, 6, 10, 14, 17], "eV": [0.0, 0.0, 0.0, 0.0, 0.0, 0.01, 0.02, 0.01, -0.06, -0.08, -0.1, -0.1, -0.1]}, "structures": {"about": "Cartesian positions in Å, both relaxed in r²SCAN. The doped one has the lowest site at the interface, and began from PET-MAD's relaxed structure. Atoms count from 1.", "cell": [[0.0, 6.9508, 0.0], [-8.0261, 0.0, 0.0], [0.0, 0.0, 62.732]], "boundary_z": 39.51, "held_atoms": [1, 2, 7, 8, 13, 14, 19, 20, 25, 26, 27, 28, 125, 126, 127, 128, 129, 130, 131, 132, 145, 146, 147, 148, 149, 150, 151, 152], "clean": ["Ge -0.006 2.322 8.041", "Ge -6.026 3.480 8.822", "Ge -6.026 3.482 11.270", "Ge -4.020 4.640 12.090", "Ge -4.020 4.641 14.545", "Ge -2.014 5.799 15.365", "Ge -2.013 5.797 8.042", "Ge -0.006 0.005 8.822", "Ge -0.007 0.007 11.270", "Ge -6.026 1.164 12.090", "Ge -6.027 1.165 14.545", "Ge -4.020 2.323 15.365", "Ge -4.019 2.322 8.041", "Ge -2.013 3.480 8.822", "Ge -2.013 3.482 11.270", "Ge -0.007 4.640 12.090", "Ge -0.007 4.641 14.545", "Ge -6.027 5.799 15.365", "Ge -6.026 5.797 8.043", "Ge -4.019 0.005 8.822", "Ge -4.020 0.007 11.270", "Ge -2.013 1.164 12.090", "Ge -2.014 1.165 14.545", "Ge -0.007 2.323 15.365", "H -0.006 2.323 6.500", "H -2.013 5.798 6.501", "H -4.019 2.323 6.500", "H -6.025 5.798 6.502", "Ge -2.014 5.800 17.823", "Ge -0.008 0.007 18.643", "Ge -0.009 0.008 21.101", "Ge -6.028 1.166 21.921", "Ge -6.029 1.167 24.379", "Ge -4.024 2.325 25.202", "Ge -4.026 2.326 27.661", "Ge -2.019 3.484 28.479", "Ge -2.022 3.485 30.938", "Ge -0.024 4.648 31.765", "Ge -0.035 4.649 34.227", "Ge -6.049 5.809 35.017", "Ge -4.021 2.324 17.822", "Ge -2.015 3.482 18.642", "Ge -2.015 3.483 21.100", "Ge -0.008 4.640 21.918", "Ge -0.008 4.641 24.375", "Ge -6.029 5.799 25.196", "Ge -6.030 5.801 27.653", "Ge -4.020 6.952 28.466", "Ge -4.017 6.949 30.920", "Ge -2.023 1.163 31.747", "Ge -2.025 1.165 34.204", "Ge -8.017 2.300 34.956", "Ge -6.027 5.800 17.823", "Ge -4.021 0.007 18.643", "Ge -4.021 0.008 21.102", "Ge -2.015 1.166 21.922", "Ge -2.016 1.168 24.381", "Ge -0.009 2.325 25.202", "Ge -0.009 2.327 27.662", "Ge -6.031 3.489 28.486", "Ge -6.033 3.493 30.948", "Ge -4.021 4.641 31.777", "Ge -4.027 4.644 34.248", "Ge -2.035 5.823 35.089", "Ge -0.008 2.324 17.822", "Ge -6.027 3.482 18.642", "Ge -6.027 3.483 21.099", "Ge -4.021 4.640 21.920", "Ge -4.022 4.642 24.378", "Ge -2.013 5.799 25.195", "Ge -2.012 5.799 27.651", "Ge -0.009 0.008 28.477", "Ge -0.008 0.012 30.936", "Ge -6.013 1.166 31.733", "Ge -6.000 1.164 34.180", "Ge -4.014 2.322 35.071", "Ge -6.078 5.811 37.467", "Ge -4.112 6.954 38.382", "Ge -7.964 0.063 40.927", "Ge -7.977 2.307 37.386", "Ge -6.030 3.505 38.293", "Ge -6.641 3.555 40.667", "Ge -2.027 5.845 37.581", "Ge -8.029 0.047 38.395", "Ge -4.671 0.061 40.806", "Ge -4.017 2.326 37.555", "Ge -1.082 3.547 40.487", "Ni -2.275 0.048 42.205", "Ni -6.304 1.597 42.041", "Ni -5.006 1.842 44.483", "Ni -0.967 0.069 44.593", "Ge -3.334 0.061 44.388", "Ge -0.701 1.762 42.848", "Ge -3.906 1.905 42.314", "Ge -6.565 0.069 43.839", "Ni -6.703 0.063 46.106", "Ni -2.711 1.747 46.065", "Ge -5.125 1.802 46.818", "Ge -0.359 1.810 46.152", "Ni -2.264 3.545 42.375", "Ni -6.302 5.488 42.055", "Ni -5.013 5.233 44.486", "Ni -0.892 3.533 44.528", "Ge -3.278 3.539 44.563", "Ge -0.687 5.313 42.870", "Ge -3.919 5.167 42.320", "Ge -6.562 3.535 43.627", "Ni -6.707 3.538 46.000", "Ni -2.712 5.328 46.067", "Ge -5.127 5.274 46.819", "Ge -0.361 5.267 46.146", "Ge -1.939 3.469 38.216", "Ni -1.386 1.806 48.410", "Ni -5.403 0.063 48.461", "Ge -7.751 0.062 48.330", "Ge -2.991 0.062 47.696", "Ni -3.100 0.062 49.995", "Ni -7.123 1.804 49.917", "Ni -5.828 1.801 52.296", "Ni -1.772 0.061 52.331", "Ge -4.134 0.062 52.246", "Ge -1.509 1.803 50.728", "Ge -4.775 1.804 50.064", "Ge -7.402 0.062 51.544", "Ni -7.453 0.061 53.860", "Ni -3.458 1.799 53.819", "Ni -2.141 1.799 56.191", "Ni -6.135 0.061 56.232", "Ge -0.462 0.061 56.109", "Ge -5.868 1.799 54.613", "Ge -1.105 1.799 53.941", "Ge -3.726 0.061 55.438", "Ni -1.385 5.270 48.410", "Ni -5.388 3.538 48.443", "Ge -7.731 3.538 48.306", "Ge -2.971 3.538 47.657", "Ni -3.096 3.537 49.983", "Ni -7.122 5.270 49.917", "Ni -5.828 5.273 52.295", "Ni -1.773 3.537 52.336", "Ge -4.132 3.537 52.239", "Ge -1.509 5.271 50.727", "Ge -4.775 5.271 50.064", "Ge -7.409 3.537 51.545", "Ni -7.453 3.537 53.860", "Ni -3.458 5.274 53.819", "Ni -2.141 5.274 56.191", "Ni -6.135 3.537 56.232", "Ge -0.462 3.537 56.109", "Ge -5.868 5.274 54.613", "Ge -1.105 5.274 53.941", "Ge -3.726 3.537 55.438"], "doped": ["Ge -0.006 2.322 8.029", "Ge -6.026 3.480 8.810", "Ge -6.027 3.482 11.258", "Ge -4.021 4.640 12.077", "Ge -4.022 4.641 14.533", "Ge -2.016 5.798 15.352", "Ge -2.013 5.797 8.031", "Ge -0.006 0.005 8.810", "Ge -0.008 0.007 11.258", "Ge -6.027 1.164 12.078", "Ge -6.029 1.165 14.533", "Ge -4.022 2.323 15.352", "Ge -4.019 2.322 8.030", "Ge -2.012 3.480 8.810", "Ge -2.014 3.482 11.258", "Ge -0.008 4.640 12.077", "Ge -0.009 4.641 14.533", "Ge -6.029 5.798 15.353", "Ge -6.026 5.797 8.031", "Ge -4.019 0.005 8.811", "Ge -4.021 0.007 11.259", "Ge -2.014 1.164 12.078", "Ge -2.016 1.165 14.533", "Ge -0.009 2.323 15.352", "H -0.006 2.323 6.488", "H -2.013 5.798 6.490", "H -4.019 2.323 6.489", "H -6.025 5.798 6.490", "Ge -2.018 5.800 17.810", "Ge -0.011 0.006 18.630", "Ge -0.013 0.008 21.087", "Ge -6.033 1.166 21.907", "Ge -6.035 1.167 24.364", "Ge -4.030 2.324 25.186", "Ge -4.033 2.325 27.645", "Ge -2.026 3.482 28.461", "Ge -2.031 3.483 30.919", "Ge -0.033 4.646 31.746", "Ge -0.045 4.646 34.206", "Ge -6.060 5.803 34.988", "Ge -4.024 2.324 17.809", "Ge -2.018 3.481 18.629", "Ge -2.019 3.483 21.086", "Ge -0.013 4.640 21.905", "Ge -0.014 4.641 24.362", "Ge -6.035 5.799 25.182", "Ge -6.037 5.801 27.639", "Ge -4.027 6.953 28.452", "Ge -4.026 6.950 30.906", "Ge -2.031 1.162 31.734", "Ge -2.035 1.164 34.193", "Ge -8.027 2.299 34.945", "Ge -6.031 5.800 17.810", "Ge -4.024 0.006 18.630", "Ge -4.026 0.008 21.088", "Ge -2.020 1.166 21.909", "Ge -2.021 1.168 24.367", "Ge -0.014 2.325 25.187", "Ge -0.016 2.327 27.647", "Ge -6.037 3.488 28.470", "Ge -6.040 3.493 30.931", "Ge -4.027 4.642 31.759", "Ge -4.032 4.645 34.228", "Ge -2.038 5.821 35.078", "Ge -0.011 2.324 17.809", "Ge -6.030 3.482 18.629", "Ge -6.032 3.483 21.086", "Ge -4.026 4.640 21.907", "Ge -4.028 4.642 24.364", "Ge -2.019 5.798 25.181", "Ge -2.019 5.799 27.637", "Ge -0.016 0.008 28.463", "Ge -0.017 0.011 30.922", "Ge -6.022 1.167 31.718", "Ge -6.010 1.164 34.166", "Ge -4.025 2.327 35.053", "Ge -6.068 5.818 37.430", "Ge -4.121 6.956 38.386", "Ge -7.903 0.062 40.913", "Ge -7.985 2.311 37.380", "Ge -6.035 3.514 38.273", "Ge -6.659 3.559 40.654", "Ge -2.045 5.854 37.571", "Ge -8.025 0.040 38.368", "Ga -4.824 0.064 40.738", "Ge -4.030 2.314 37.533", "Ge -1.119 3.546 40.477", "Ni -2.259 0.044 42.238", "Ni -6.331 1.634 42.076", "Ni -5.019 1.841 44.487", "Ni -0.972 0.072 44.600", "Ge -3.344 0.063 44.384", "Ge -0.704 1.770 42.844", "Ge -3.922 1.873 42.278", "Ge -6.572 0.072 43.840", "Ni -6.711 0.064 46.111", "Ni -2.722 1.764 46.060", "Ge -5.132 1.804 46.820", "Ge -0.370 1.809 46.157", "Ni -2.286 3.548 42.376", "Ni -6.328 5.453 42.094", "Ni -5.026 5.237 44.490", "Ni -0.917 3.530 44.548", "Ge -3.306 3.539 44.525", "Ge -0.687 5.304 42.873", "Ge -3.938 5.199 42.285", "Ge -6.583 3.536 43.646", "Ni -6.716 3.539 46.010", "Ni -2.725 5.313 46.062", "Ge -5.134 5.274 46.820", "Ge -0.373 5.269 46.149", "Ge -1.957 3.471 38.194", "Ni -1.395 1.805 48.415", "Ni -5.411 0.063 48.463", "Ge -7.759 0.062 48.333", "Ge -2.997 0.063 47.684", "Ni -3.102 0.063 49.990", "Ni -7.127 1.803 49.920", "Ni -5.831 1.800 52.297", "Ni -1.776 0.061 52.333", "Ge -4.136 0.062 52.247", "Ge -1.512 1.802 50.732", "Ge -4.779 1.803 50.065", "Ge -7.407 0.062 51.546", "Ni -7.453 0.061 53.860", "Ni -3.458 1.799 53.819", "Ni -2.141 1.799 56.191", "Ni -6.135 0.061 56.232", "Ge -0.462 0.061 56.109", "Ge -5.868 1.799 54.613", "Ge -1.105 1.799 53.941", "Ge -3.726 0.061 55.438", "Ni -1.394 5.272 48.414", "Ni -5.399 3.538 48.447", "Ge -7.741 3.538 48.310", "Ge -2.980 3.539 47.660", "Ni -3.099 3.537 49.984", "Ni -7.126 5.270 49.921", "Ni -5.830 5.274 52.296", "Ni -1.778 3.537 52.338", "Ge -4.135 3.537 52.240", "Ge -1.512 5.272 50.731", "Ge -4.778 5.273 50.065", "Ge -7.412 3.537 51.547", "Ni -7.453 3.537 53.860", "Ni -3.458 5.274 53.819", "Ni -2.141 5.274 56.191", "Ni -6.135 3.537 56.232", "Ge -0.462 3.537 56.109", "Ge -5.868 5.274 54.613", "Ge -1.105 5.274 53.941", "Ge -3.726 3.537 55.438"]}, "notes_on_the_results": {"warnings": ["In r²SCAN the Fermi level of the doped cell lies at or past a band edge of Ge. Carriers then limit the shift, which depends on the method's gap and the slab's thickness."]}, "run_times": ["r²SCAN relaxation in our DFT code, 28 runs (152 to 153 atoms): 369 to 1,091 s each on 16 vCPUs (AMD EPYC).", "search of the dopant's sites with the learned potential PET-MAD (152 atoms): 493 s on 16 vCPUs (Intel Xeon).", "r²SCAN single point in our DFT code, 14 runs (2 to 152 atoms): 5 to 275 s each on 16 vCPUs (AMD EPYC).", "r²SCAN single point in our DFT code, 18 runs (152 to 304 atoms): 239 to 1,100 s each on 32 vCPUs (AMD EPYC).", "HSE06 single point in our DFT code, 12 runs (152 atoms): 239 to 501 s each on 32 vCPUs (AMD EPYC).", "r²SCAN relaxation in our DFT code, 4 runs (304 atoms): 774 to 1,249 s each on 32 vCPUs (AMD EPYC).", "r²SCAN band edges of a bulk crystal in our DFT code, 2 runs (2 atoms): 6 to 7 s each on 16 vCPUs (AMD EPYC).", "HSE06 band edges of a bulk crystal in our DFT code (2 atoms): 9 s on 16 vCPUs (AMD EPYC)."]}